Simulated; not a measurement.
{"formula": "Ba2CuGa4Ge3", "space_group": "P-4m2", "property": "Bader charges", "method": {"name": "r²SCAN, with Bader's analysis of the density", "program": "our DFT code", "known_error": "In our tests on over 100 crystals, our DFT code's and VASP's mean charges of an element differed by 0.01 e in the median, and by about 0.3 e at most, in perchlorates, where our DFT code's match a calculation with all the electrons."}, "notes": ["Sites are numbered by element in the order of the structure's list, and are given only where an element's atoms differ by 0.05 e or more.", "A Bader charge is not an oxidation state: in a salt it's usually smaller, and in an alloy it also counts how the atoms share the space.", "Our own script averages the atoms' charges, and gives any maximum of the density on a bond between two like atoms of a non-metal or metalloid to those atoms.", "Electrons between the atoms, as in an electride, count as an atom's unless the density has a maximum there."], "structure": {"cell": {"a": 4.62, "c": 10.382}, "sites": [["Ba", "2g", 0, 0.5, 0.2445], ["Cu", "1a", 0, 0, 0], ["Ga", "1c", 0.5, 0.5, 0.5], ["Ga", "1d", 0, 0, 0.5], ["Ga", "2g", 0, 0.5, 0.8829], ["Ge", "1b", 0.5, 0.5, 0], ["Ge", "2g", 0, 0.5, 0.6279]], "relaxed_in": "r²SCAN", "starting_structure": "a calculated one from the Alexandria database"}, "values": {"mean_charges_e": {"Ba": 1.24, "Cu": -0.4, "Ga": -0.02, "Ge": -0.66}, "charges_of_unlike_sites_e": {"Ga1": 0.04, "Ga2": 0.06, "Ga3": -0.1, "Ge1": -0.52, "Ge2": -0.73}, "mean_basin_volumes_Å3": {"Ba": 25.9, "Cu": 18.9, "Ga": 19.6, "Ge": 24.2}}, "ground_state": {"method": "r²SCAN", "program": "our DFT code", "energy_above_hull_meV_per_atom": 95, "magnetic_order": "none"}, "run_times": {"this_property": ["Our DFT code, r²SCAN single point with Bader charges (10 atoms, 384 k-points): 41 s on 4 vCPUs (AMD EPYC)."]}}